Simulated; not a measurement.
{"formula": "Y2NiF8", "space_group": "C2/m", "property": "electronic permittivity and Born charges", "method": {"name": "HSE06 perturbation theory, with the ions held, on the structure from r²SCAN+U (U = 2.4 eV on Ni), in its magnetic order", "program": "dft", "known_error": "In our tests of HSE06 on 15 magnetic insulators, beside four in which it gave no value or didn't finish, the electronic permittivity was typically 6% from the measured one, and no crystal's mean error was much over 10%, except in two compounds of Eu, whose values were 20 and 51% too high."}, "notes": ["The indices and the reflectance, at normal incidence, hold well below the gap and above the vibrations, and the polarisability is by Clausius and Mossotti's relation. A single permittivity is a mean over directions, and the single index and the reflectance follow from the mean electronic permittivity. The principal indices are listed lowest first, and the birefringence is their spread.", "Tensors have x along a and y in the plane of a and b, and a Born tensor is that of the atom at its site's listed position, with a row for each direction of the field. An element's sites are numbered in the structure's order.", "The structure's stability wasn't tested in HSE06.", "The remaining notes are on the crystal's structure and ground state.", "In our tests on five chlorides and bromides, the gap in r²SCAN with a U was up to 1.5 eV too narrow. We have tested no fluoride, whose gap may be several eV too narrow.", "r²SCAN+U can choose the wrong magnetic order, or give one to a crystal that really has none."], "caution": "The crystal's structure or ground state is in some doubt; see the notes after the results.", "structure": {"cell": {"a": 9.441, "b": 7.047, "c": 4.543, "beta": 108.94}, "sites": [["Y", "4i", 0.3243, 0, 0.6192], ["Ni", "2a", 0, 0, 0], ["F", "4i", 0.1325, 0, 0.7566], ["F", "4i", 0.4197, 0, 0.2002], ["F", "8j", 0.1462, 0.1923, 0.2644]], "relaxed_in": "r²SCAN+U (U = 2.4 eV on Ni)", "starting_structure": "a calculated one from the Alexandria database"}, "values": {"electronic_permittivity": 2.32, "refractive_index": 1.52, "principal_refractive_indices": [1.502, 1.517, 1.549], "birefringence": 0.047, "reflectance_below_the_gap": 0.043, "electronic_polarisability_Å3_per_formula_unit": 10.4, "electronic_permittivity_tensor": [[2.4, 0, 0], [0, 2.3, 0], [0, 0, 2.26]], "born_charges_e": [{"site": "Y", "mean": 3.69, "tensor": [[3.9, 0, 0.01], [0, 3.77, 0], [-0.06, 0, 3.41]]}, {"site": "Ni", "mean": 2.22, "tensor": [[2.49, 0, 0], [0, 1.99, 0], [0.11, 0, 2.17]]}, {"site": "F1", "mean": -1.17, "tensor": [[-1.88, 0, 0.46], [0, -0.68, 0], [0.52, 0, -0.95]]}, {"site": "F2", "mean": -1.23, "tensor": [[-1.5, 0, 0.09], [0, -0.71, 0], [0.12, 0, -1.47]]}, {"site": "F3", "mean": -1.2, "tensor": [[-0.88, -0.07, -0.28], [-0.04, -1.69, -0.15], [-0.31, -0.11, -1.04]]}]}, "ground_state": {"method": "r²SCAN+U", "program": "dft", "energy_above_hull_meV_per_atom": 49, "magnetic_order": "antiferromagnetic", "kind_of_order_is_decided_in_this_method": false}, "notes_on_the_results": {"notes": ["The remaining notes are on the crystal's structure and ground state.", "The magnetic order is undecided, since the lowest states are too close to rank with confidence.", "The gap depends on the order: in r²SCAN+U and on the same k-points, another state, with a net moment of 2.0 μB per formula unit, has a gap that is 0.06 eV narrower."]}, "run_times": {"this_property": ["HSE06 single point (22 atoms, 12 k-points, spin-polarised): 11 s on 16 vCPUs (AMD EPYC).", "HSE06 DFPT permittivity and Born charges with their ground state (22 atoms, 12 k-points, further k-points of its own for the field's response, spin-polarised): 2.9 min on 16 vCPUs (AMD EPYC).", "Together these used 50 vCPU-minutes."]}}